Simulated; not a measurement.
{"formula": "Sr2Fe(CO3)F5", "space_group": "P2_1/c", "property": "Bader charges", "method": {"name": "r²SCAN+U (U = 2.5 eV on Fe), with Bader's analysis of the density", "program": "our DFT code", "known_error": "In our tests on over 100 crystals, our DFT code's and VASP's mean charges of an element differed by 0.01 e in the median, and by about 0.3 e at most, in perchlorates, where our DFT code's match a calculation with all the electrons."}, "notes": ["Sites are numbered by element in the order of the structure's list, and are given only where an element's atoms differ by 0.05 e or more.", "A Bader charge is not an oxidation state: in a salt it's usually smaller, and in an alloy it also counts how the atoms share the space.", "Our own script averages the atoms' charges, and gives any maximum of the density on a bond between two like atoms of a non-metal or metalloid to those atoms.", "The remaining notes are on the crystal's structure and ground state.", "In our tests on five chlorides and bromides, the gap in r²SCAN with a U was up to 1.5 eV too narrow. We have tested no fluoride, whose gap may be several eV too narrow.", "r²SCAN+U can choose the wrong magnetic order, or give one to a crystal that really has none."], "structure": {"cell": {"a": 5.539, "b": 8.799, "c": 13.728, "beta": 105.53}, "sites": [["Sr", "4e", 0.1913, 0.1095, 0.4028], ["Sr", "4e", 0.1923, 0.6386, 0.4147], ["Fe", "4e", 0.3143, 0.629, 0.6735], ["C", "4e", 0.3129, 0.1247, 0.6351], ["O", "4e", 0.083, 0.1213, 0.5817], ["O", "4e", 0.3555, 0.1303, 0.7323], ["O", "4e", 0.4906, 0.1225, 0.5918], ["F", "4e", 0.0245, 0.1294, 0.9313], ["F", "4e", 0.1738, 0.7122, 0.2369], ["F", "4e", 0.1743, 0.0386, 0.2284], ["F", "4e", 0.3924, 0.7174, 0.0831], ["F", "4e", 0.4152, 0.0132, 0.0837]], "relaxed_in": "r²SCAN+U (U = 2.5 eV on Fe)", "starting_structure": "a calculated one from the Materials Project"}, "values": {"mean_charges_e": {"Sr": 1.74, "Fe": 2.1, "C": 2.37, "O": -1.31, "F": -0.8}, "charges_of_unlike_sites_e": {"O1": -1.34, "O2": -1.26, "O3": -1.34}, "mean_basin_volumes_Å3": {"Sr": 16.7, "Fe": 7.2, "C": 3.2, "O": 15.2, "F": 14.3}}, "ground_state": {"method": "r²SCAN+U", "program": "our DFT code", "energy_above_hull_meV_per_atom": 0, "magnetic_order": "antiferromagnetic"}, "run_times": {"this_property": ["Our DFT code, r²SCAN+U single point with Bader charges (48 atoms, 72 k-points, spin-polarised): 3.3 min on 16 vCPUs (AMD EPYC)."]}}